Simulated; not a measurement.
{"formula": "V6O7F5", "space_group": "P1", "property": "electric field gradients and quadrupole couplings", "method": {"name": "r²SCAN+U (U = 1 eV on V)", "program": "dft", "known_error": "In our tests on 74 crystals, none a known magnet or with a U, 83 quadrupole couplings lay typically 10% from the measured ones, but small ones can be far off, and in four salts with nearly degenerate d orbitals Fe's Mössbauer splittings were mostly 1.6 to 3 times too large."}, "notes": ["The gradients are for atoms at rest. Vzz is the tensor's principal value of largest size. A coupling is the size of eQVzz/h, for the isotope's tabulated quadrupole moment Q (Stone, IAEA, INDC(NDS)-0833, 2021). A site's number counts its element's sites in the structure's order.", "The gradients are those of the magnetic state, whose order, uneven filling of the orbitals or slight distortion can give a site a gradient or an asymmetry that the structure's symmetry forbids. Where it makes a site's atoms differ, the largest is given. An NQR line leaves out the hyperfine field of that order, which would split it.", "The remaining notes are on the crystal's structure and ground state.", "In our tests on oxides, the gap in r²SCAN with a U missed measured ones by 0.5 eV on average, and was about as often too wide as too narrow.", "r²SCAN+U can choose the wrong magnetic order, or give one to a crystal that really has none."], "caution": "Some of these results are doubtful; see the notes after them.", "structure": {"cell": {"a": 5.525, "b": 5.508, "c": 7.218, "alpha": 72.37, "beta": 72.81, "gamma": 71.57}, "sites": [["V", "1a", 0, 0, 0], ["V", "1a", 0.0029, 0.0798, 0.5188], ["V", "1a", 0.3095, 0.3745, 0.1776], ["V", "1a", 0.3567, 0.3624, 0.6732], ["V", "1a", 0.6478, 0.7221, 0.8362], ["V", "1a", 0.6512, 0.719, 0.3437], ["O", "1a", 0.1003, 0.1454, 0.708], ["O", "1a", 0.2998, 0.7277, 0.0131], ["O", "1a", 0.3498, 0.0231, 0.3415], ["O", "1a", 0.5587, 0.6054, 0.6383], ["O", "1a", 0.6434, 0.0702, 0.6662], ["O", "1a", 0.7613, 0.8008, 0.0446], ["O", "1a", 0.9525, 0.4071, 0.3474], ["F", "1a", 0.0346, 0.6793, 0.6662], ["F", "1a", 0.2209, 0.2677, 0.9744], ["F", "1a", 0.423, 0.4776, 0.3731], ["F", "1a", 0.698, 0.3336, 0.01], ["F", "1a", 0.8995, 0.9414, 0.3108]], "relaxed_in": "r²SCAN+U (U = 1 eV on V)", "starting_structure": "a calculated one from the Alexandria database"}, "values": {"sites": {"V1": {"Vzz_1e21_V_per_m2": -6.79, "asymmetry": 0.59, "Vzz_axis": "at 89° to its shortest bond (to O)", "isotope": "51V", "quadrupole_coupling_size_MHz": 8.54, "highest_NQR_line_MHz": 1.76}, "V2": {"Vzz_1e21_V_per_m2": 8.84, "asymmetry": 0.6, "Vzz_axis": "at 18° to its shortest bond (to O)", "isotope": "51V", "quadrupole_coupling_size_MHz": 11.1, "highest_NQR_line_MHz": 2.29}, "V3": {"Vzz_1e21_V_per_m2": 9.32, "asymmetry": 0.61, "Vzz_axis": "towards a neighbouring F", "isotope": "51V", "quadrupole_coupling_size_MHz": 11.7, "highest_NQR_line_MHz": 2.41}, "V4": {"Vzz_1e21_V_per_m2": -4.7, "asymmetry": 0.14, "Vzz_axis": "at 87° to its shortest bond (to O)", "isotope": "51V", "quadrupole_coupling_size_MHz": 5.91, "highest_NQR_line_MHz": 1.27}, "V5": {"Vzz_1e21_V_per_m2": 8.01, "asymmetry": 0.72, "Vzz_axis": "at 43° to its shortest bond (to O)", "isotope": "51V", "quadrupole_coupling_size_MHz": 10.1, "highest_NQR_line_MHz": 2.04}, "V6": {"Vzz_1e21_V_per_m2": -2.73, "asymmetry": 0.66, "Vzz_axis": "at 87° to its shortest bond (to O)", "isotope": "51V", "quadrupole_coupling_size_MHz": 3.43, "highest_NQR_line_MHz": 0.701}, "O1": {"Vzz_1e21_V_per_m2": -1.95, "asymmetry": 0.55, "isotope": "17O", "quadrupole_coupling_size_MHz": 1.2, "highest_NQR_line_MHz": 0.343}, "O2": {"Vzz_1e21_V_per_m2": -1.6, "asymmetry": 0.38, "isotope": "17O", "quadrupole_coupling_size_MHz": 0.992, "highest_NQR_line_MHz": 0.29}, "O3": {"Vzz_1e21_V_per_m2": 1.69, "asymmetry": 0.88, "isotope": "17O", "quadrupole_coupling_size_MHz": 1.05, "highest_NQR_line_MHz": 0.283}, "O4": {"Vzz_1e21_V_per_m2": -1.62, "asymmetry": 0.8, "isotope": "17O", "quadrupole_coupling_size_MHz": 1.0, "highest_NQR_line_MHz": 0.274}, "O5": {"Vzz_1e21_V_per_m2": -2.18, "asymmetry": 0.4, "isotope": "17O", "quadrupole_coupling_size_MHz": 1.35, "highest_NQR_line_MHz": 0.393}, "O6": {"Vzz_1e21_V_per_m2": -1.42, "asymmetry": 0.83, "isotope": "17O", "quadrupole_coupling_size_MHz": 0.882, "highest_NQR_line_MHz": 0.24}, "O7": {"Vzz_1e21_V_per_m2": -1.91, "asymmetry": 0.96, "isotope": "17O", "quadrupole_coupling_size_MHz": 1.18, "highest_NQR_line_MHz": 0.314}, "F1": {"Vzz_1e21_V_per_m2": -6.68, "asymmetry": 0.56}, "F2": {"Vzz_1e21_V_per_m2": -6.95, "asymmetry": 0.5}, "F3": {"Vzz_1e21_V_per_m2": -8.19, "asymmetry": 0.64}, "F4": {"Vzz_1e21_V_per_m2": -6.62, "asymmetry": 0.6}, "F5": {"Vzz_1e21_V_per_m2": -7.92, "asymmetry": 0.66}}}, "ground_state": {"method": "r²SCAN+U", "program": "dft", "energy_above_hull_meV_per_atom": 24, "magnetic_order": "ferromagnetic"}, "notes_on_the_results": {"notes": ["By Löwdin's projections, V2's d orbitals hold 3.18 electrons, and dxy + dx²−y² − (dxz + dyz)/2 − dz² is +0.50, with z along the axis of Vzz; V3's d orbitals hold 3.23 electrons, and dxy + dx²−y² − (dxz + dyz)/2 − dz² is +0.42, with z along the axis of Vzz; V5's d orbitals hold 3.21 electrons, and dxy + dx²−y² − (dxz + dyz)/2 − dz² is +0.22, with z along the axis of Vzz. These counts move charge from anions to cations, so they compare only between sites with like neighbours, and to about 0.03 electron. A positive imbalance makes Vzz more positive, but uneven p orbitals, which aren't counted, often outweigh it.", "Where the asymmetry is near 1, Vzz's sign and axis say little.", "The remaining notes are on the crystal's structure and ground state.", "The electrons with a U may settle in several states, and this is the lowest that a search found in this cell."]}, "run_times": {"this_property": ["r²SCAN+U single point with electric field gradients (18 atoms, 224 k-points, spin-polarised): 2.4 min on 16 vCPUs (Intel Xeon).", "r²SCAN+U single point (18 atoms, 224 k-points, spin-polarised): 3.6 min on 16 vCPUs (Intel Xeon).", "Together these used 97 vCPU-minutes."]}}